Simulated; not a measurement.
{"series": "Core levels of the products of the adsorption of Co(CO)3(NO) on the close-packed faces of bare metals", "what_changes": "the metal", "about": "These values are gathered from the members' own records, and the series may have further members that aren't given here. A pair of members is compared in the methods that have both. The methods disagree on it if two put it in opposite orders, each by more than any stated margin, and it's otherwise too close to tell if one is within that margin. Signs are counted likewise. A percentage is null where the mean size is within the margin. Agreement between methods doesn't show that they're right.", "quantities": [{"quantity": "Co 2p3/2 binding energy from the Fermi level, in eV", "methods_and_checks": ["Plane-wave PAW DFT in VASP 6.6.1, as the difference of total energies with and without a core hole, corrected on a surface for the hole's periodic images. Each functional takes the same structure, which r²SCAN+rVV10 in our DFT code relaxed, mostly from a learned potential's proposal. Each element's binding energies are tied to one measured line, so the functionals' agreement on their size shows little, and it's their changes between members that test them. The runs have a frozen core, and on our test molecules r²SCAN's 2p shifts of Al, Si, P and S were on average 6 to 7% larger than all-electron PySCF's, by up to 0.6 eV, and some metals' were off by as large a share or more. A small shift whose initial- and final-state parts nearly cancel can be off by a larger one. A member with unlike atoms of an element gives the sort that its note names. Unless the quantity names an element, that atom can be of another element from one member to the next, as the one that binds comes first. Outside metals each face has its own zero, its vacuum level, so a change of binding energy between faces includes that of their potentials, and spectra wouldn't show it as it stands. Members can differ in their site and coverage, and their own records have the known errors."], "members": [{"member": "bare Rh(111)", "note": "2p3/2 of Co in C2CoNO3, bonded to N and 2 C, and to 3 Rh of the surface; its sort is unchecked against measurements", "r²SCAN": 779.05, "RPBE": 779.08, "PBEsol": 779.09}, {"member": "bare Ir(111)", "note": "2p3/2 of Co in C2CoNO3, bonded to 2 C and N, and to 2 Ir of the surface; its sort is unchecked against measurements", "r²SCAN": 778.92, "RPBE": 778.94, "PBEsol": 778.95}], "agreement": {"margin": 0.1, "all methods": {"on_each_member's_sign": {"agree": 2, "disagree": 0}, "on_each_pair's_order": {"agree": 1, "disagree": 0}}, "RPBE against r²SCAN": {"on_each_member's_sign": {"agree": 2, "disagree": 0}, "on_each_pair's_order": {"agree": 1, "disagree": 0}, "mean_difference": 0.025, "mean_absolute_difference_as_percent_of_the_mean_size": 0.0, "mean_absolute_difference_in_changes_between_members_as_percent_of_their_mean_size": 7.7}, "PBEsol against r²SCAN": {"on_each_member's_sign": {"agree": 2, "disagree": 0}, "on_each_pair's_order": {"agree": 1, "disagree": 0}, "mean_difference": 0.035, "mean_absolute_difference_as_percent_of_the_mean_size": 0.0, "mean_absolute_difference_in_changes_between_members_as_percent_of_their_mean_size": 7.7}}}, {"quantity": "shift from free Co(CO)3(NO)'s Co bonded to N and 3 C, in eV", "methods_and_checks": ["Plane-wave PAW DFT in VASP 6.6.1, as the difference of total energies with and without a core hole, corrected on a surface for the hole's periodic images. Each functional takes the same structure, which r²SCAN+rVV10 in our DFT code relaxed, mostly from a learned potential's proposal. Each element's binding energies are tied to one measured line, so the functionals' agreement on their size shows little, and it's their changes between members that test them. The runs have a frozen core, and on our test molecules r²SCAN's 2p shifts of Al, Si, P and S were on average 6 to 7% larger than all-electron PySCF's, by up to 0.6 eV, and some metals' were off by as large a share or more. A small shift whose initial- and final-state parts nearly cancel can be off by a larger one. A member with unlike atoms of an element gives the sort that its note names. Unless the quantity names an element, that atom can be of another element from one member to the next, as the one that binds comes first. Outside metals each face has its own zero, its vacuum level, so a change of binding energy between faces includes that of their potentials, and spectra wouldn't show it as it stands. Members can differ in their site and coverage, and their own records have the known errors."], "members": [{"member": "bare Rh(111)", "note": "2p3/2 of Co in C2CoNO3, bonded to N and 2 C, and to 3 Rh of the surface; counted from free Co(CO)3(NO)'s Co bonded to N and 3 C; its sort is unchecked against measurements", "r²SCAN": -3.58, "RPBE": -3.53, "PBEsol": -3.32}, {"member": "bare Ir(111)", "note": "2p3/2 of Co in C2CoNO3, bonded to 2 C and N, and to 2 Ir of the surface; counted from free Co(CO)3(NO)'s Co bonded to N and 3 C; its sort is unchecked against measurements", "r²SCAN": -3.28, "RPBE": -3.28, "PBEsol": -3.1}], "agreement": {"margin": 0.1, "all methods": {"on_each_member's_sign": {"agree": 2, "disagree": 0}, "on_each_pair's_order": {"agree": 1, "disagree": 0}}, "RPBE against r²SCAN": {"on_each_member's_sign": {"agree": 2, "disagree": 0}, "on_each_pair's_order": {"agree": 1, "disagree": 0}, "mean_difference": 0.025, "mean_absolute_difference_as_percent_of_the_mean_size": 0.7, "mean_absolute_difference_in_changes_between_members_as_percent_of_their_mean_size": 16.7}, "PBEsol against r²SCAN": {"on_each_member's_sign": {"agree": 2, "disagree": 0}, "on_each_pair's_order": {"agree": 1, "disagree": 0}, "mean_difference": 0.22, "mean_absolute_difference_as_percent_of_the_mean_size": 6.4, "mean_absolute_difference_in_changes_between_members_as_percent_of_their_mean_size": 26.7}}}, {"quantity": "C 1s binding energy from the Fermi level, in eV", "methods_and_checks": ["Plane-wave PAW DFT in VASP 6.6.1, as the difference of total energies with and without a core hole, corrected on a surface for the hole's periodic images. Each functional takes the same structure, which r²SCAN+rVV10 in our DFT code relaxed, mostly from a learned potential's proposal. Each element's binding energies are tied to one measured line, so the functionals' agreement on their size shows little, and it's their changes between members that test them. The runs have a frozen core, and on our test molecules r²SCAN's 2p shifts of Al, Si, P and S were on average 6 to 7% larger than all-electron PySCF's, by up to 0.6 eV, and some metals' were off by as large a share or more. A small shift whose initial- and final-state parts nearly cancel can be off by a larger one. A member with unlike atoms of an element gives the sort that its note names. Unless the quantity names an element, that atom can be of another element from one member to the next, as the one that binds comes first. Outside metals each face has its own zero, its vacuum level, so a change of binding energy between faces includes that of their potentials, and spectra wouldn't show it as it stands. Members can differ in their site and coverage, and their own records have the known errors."], "members": [{"member": "bare Rh(111)", "note": "1s of C in CO, bonded to O, and to 3 Rh of the surface; its sort is unchecked against measurements", "r²SCAN": 285.25, "RPBE": 285.21, "PBEsol": 285.4}, {"member": "bare Ir(111)", "note": "1s of C in CO, bonded to O, and to Ir of the surface; its sort is unchecked against measurements", "r²SCAN": 286.15, "RPBE": 285.96, "PBEsol": 286.16}], "agreement": {"margin": 0.1, "all methods": {"on_each_member's_sign": {"agree": 2, "disagree": 0}, "on_each_pair's_order": {"agree": 1, "disagree": 0}}, "RPBE against r²SCAN": {"on_each_member's_sign": {"agree": 2, "disagree": 0}, "on_each_pair's_order": {"agree": 1, "disagree": 0}, "mean_difference": -0.115, "mean_absolute_difference_as_percent_of_the_mean_size": 0.0, "mean_absolute_difference_in_changes_between_members_as_percent_of_their_mean_size": 16.7}, "PBEsol against r²SCAN": {"on_each_member's_sign": {"agree": 2, "disagree": 0}, "on_each_pair's_order": {"agree": 1, "disagree": 0}, "mean_difference": 0.08, "mean_absolute_difference_as_percent_of_the_mean_size": 0.0, "mean_absolute_difference_in_changes_between_members_as_percent_of_their_mean_size": 15.6}}}, {"quantity": "shift from free Co(CO)3(NO)'s C bonded to O and Co, in eV", "methods_and_checks": ["Plane-wave PAW DFT in VASP 6.6.1, as the difference of total energies with and without a core hole, corrected on a surface for the hole's periodic images. Each functional takes the same structure, which r²SCAN+rVV10 in our DFT code relaxed, mostly from a learned potential's proposal. Each element's binding energies are tied to one measured line, so the functionals' agreement on their size shows little, and it's their changes between members that test them. The runs have a frozen core, and on our test molecules r²SCAN's 2p shifts of Al, Si, P and S were on average 6 to 7% larger than all-electron PySCF's, by up to 0.6 eV, and some metals' were off by as large a share or more. A small shift whose initial- and final-state parts nearly cancel can be off by a larger one. A member with unlike atoms of an element gives the sort that its note names. Unless the quantity names an element, that atom can be of another element from one member to the next, as the one that binds comes first. Outside metals each face has its own zero, its vacuum level, so a change of binding energy between faces includes that of their potentials, and spectra wouldn't show it as it stands. Members can differ in their site and coverage, and their own records have the known errors."], "members": [{"member": "bare Rh(111)", "note": "1s of C in CO, bonded to O, and to 3 Rh of the surface; counted from free Co(CO)3(NO)'s C bonded to O and Co; its sort is unchecked against measurements", "r²SCAN": -3.49, "RPBE": -3.33, "PBEsol": -3.16}, {"member": "bare Ir(111)", "note": "1s of C in CO, bonded to O, and to Ir of the surface; counted from free Co(CO)3(NO)'s C bonded to O and Co; its sort is unchecked against measurements", "r²SCAN": -2.16, "RPBE": -2.2, "PBEsol": -2.04}], "agreement": {"margin": 0.1, "all methods": {"on_each_member's_sign": {"agree": 2, "disagree": 0}, "on_each_pair's_order": {"agree": 1, "disagree": 0}}, "RPBE against r²SCAN": {"on_each_member's_sign": {"agree": 2, "disagree": 0}, "on_each_pair's_order": {"agree": 1, "disagree": 0}, "mean_difference": 0.06, "mean_absolute_difference_as_percent_of_the_mean_size": 3.5, "mean_absolute_difference_in_changes_between_members_as_percent_of_their_mean_size": 15.0}, "PBEsol against r²SCAN": {"on_each_member's_sign": {"agree": 2, "disagree": 0}, "on_each_pair's_order": {"agree": 1, "disagree": 0}, "mean_difference": 0.225, "mean_absolute_difference_as_percent_of_the_mean_size": 8.0, "mean_absolute_difference_in_changes_between_members_as_percent_of_their_mean_size": 15.8}}}, {"quantity": "O 1s binding energy from the Fermi level, in eV", "methods_and_checks": ["Plane-wave PAW DFT in VASP 6.6.1, as the difference of total energies with and without a core hole, corrected on a surface for the hole's periodic images. Each functional takes the same structure, which r²SCAN+rVV10 in our DFT code relaxed, mostly from a learned potential's proposal. Each element's binding energies are tied to one measured line, so the functionals' agreement on their size shows little, and it's their changes between members that test them. The runs have a frozen core, and on our test molecules r²SCAN's 2p shifts of Al, Si, P and S were on average 6 to 7% larger than all-electron PySCF's, by up to 0.6 eV, and some metals' were off by as large a share or more. A small shift whose initial- and final-state parts nearly cancel can be off by a larger one. A member with unlike atoms of an element gives the sort that its note names. Unless the quantity names an element, that atom can be of another element from one member to the next, as the one that binds comes first. Outside metals each face has its own zero, its vacuum level, so a change of binding energy between faces includes that of their potentials, and spectra wouldn't show it as it stands. Members can differ in their site and coverage, and their own records have the known errors."], "members": [{"member": "bare Rh(111)", "note": "1s of O in C2CoNO3, bonded to N; its own record has a doubt; its sort is unchecked against measurements", "r²SCAN": 532.26, "RPBE": 532.3, "PBEsol": 532.42}, {"member": "bare Ir(111)", "note": "1s of O in C2CoNO3, bonded to N; its sort is unchecked against measurements", "r²SCAN": 531.3, "RPBE": 531.33, "PBEsol": 531.45}], "agreement": {"margin": 0.1, "all methods": {"on_each_member's_sign": {"agree": 2, "disagree": 0}, "on_each_pair's_order": {"agree": 1, "disagree": 0}}, "RPBE against r²SCAN": {"on_each_member's_sign": {"agree": 2, "disagree": 0}, "on_each_pair's_order": {"agree": 1, "disagree": 0}, "mean_difference": 0.035, "mean_absolute_difference_as_percent_of_the_mean_size": 0.0, "mean_absolute_difference_in_changes_between_members_as_percent_of_their_mean_size": 1.0}, "PBEsol against r²SCAN": {"on_each_member's_sign": {"agree": 2, "disagree": 0}, "on_each_pair's_order": {"agree": 1, "disagree": 0}, "mean_difference": 0.155, "mean_absolute_difference_as_percent_of_the_mean_size": 0.0, "mean_absolute_difference_in_changes_between_members_as_percent_of_their_mean_size": 1.0}}}, {"quantity": "shift from free Co(CO)3(NO)'s O bonded to N, in eV", "methods_and_checks": ["Plane-wave PAW DFT in VASP 6.6.1, as the difference of total energies with and without a core hole, corrected on a surface for the hole's periodic images. Each functional takes the same structure, which r²SCAN+rVV10 in our DFT code relaxed, mostly from a learned potential's proposal. Each element's binding energies are tied to one measured line, so the functionals' agreement on their size shows little, and it's their changes between members that test them. The runs have a frozen core, and on our test molecules r²SCAN's 2p shifts of Al, Si, P and S were on average 6 to 7% larger than all-electron PySCF's, by up to 0.6 eV, and some metals' were off by as large a share or more. A small shift whose initial- and final-state parts nearly cancel can be off by a larger one. A member with unlike atoms of an element gives the sort that its note names. Unless the quantity names an element, that atom can be of another element from one member to the next, as the one that binds comes first. Outside metals each face has its own zero, its vacuum level, so a change of binding energy between faces includes that of their potentials, and spectra wouldn't show it as it stands. Members can differ in their site and coverage, and their own records have the known errors."], "members": [{"member": "bare Rh(111)", "note": "1s of O in C2CoNO3, bonded to N; counted from free Co(CO)3(NO)'s O bonded to N; its own record has a doubt; its sort is unchecked against measurements", "r²SCAN": -2.85, "RPBE": -2.85, "PBEsol": -2.69}, {"member": "bare Ir(111)", "note": "1s of O in C2CoNO3, bonded to N; counted from free Co(CO)3(NO)'s O bonded to N; its sort is unchecked against measurements", "r²SCAN": -3.39, "RPBE": -3.43, "PBEsol": -3.3}], "agreement": {"margin": 0.1, "all methods": {"on_each_member's_sign": {"agree": 2, "disagree": 0}, "on_each_pair's_order": {"agree": 1, "disagree": 0}}, "RPBE against r²SCAN": {"on_each_member's_sign": {"agree": 2, "disagree": 0}, "on_each_pair's_order": {"agree": 1, "disagree": 0}, "mean_difference": -0.02, "mean_absolute_difference_as_percent_of_the_mean_size": 0.6, "mean_absolute_difference_in_changes_between_members_as_percent_of_their_mean_size": 7.4}, "PBEsol against r²SCAN": {"on_each_member's_sign": {"agree": 2, "disagree": 0}, "on_each_pair's_order": {"agree": 1, "disagree": 0}, "mean_difference": 0.125, "mean_absolute_difference_as_percent_of_the_mean_size": 4.0, "mean_absolute_difference_in_changes_between_members_as_percent_of_their_mean_size": 13.0}}}, {"quantity": "N 1s binding energy from the Fermi level, in eV", "methods_and_checks": ["Plane-wave PAW DFT in VASP 6.6.1, as the difference of total energies with and without a core hole, corrected on a surface for the hole's periodic images. Each functional takes the same structure, which r²SCAN+rVV10 in our DFT code relaxed, mostly from a learned potential's proposal. Each element's binding energies are tied to one measured line, so the functionals' agreement on their size shows little, and it's their changes between members that test them. The runs have a frozen core, and on our test molecules r²SCAN's 2p shifts of Al, Si, P and S were on average 6 to 7% larger than all-electron PySCF's, by up to 0.6 eV, and some metals' were off by as large a share or more. A small shift whose initial- and final-state parts nearly cancel can be off by a larger one. A member with unlike atoms of an element gives the sort that its note names. Unless the quantity names an element, that atom can be of another element from one member to the next, as the one that binds comes first. Outside metals each face has its own zero, its vacuum level, so a change of binding energy between faces includes that of their potentials, and spectra wouldn't show it as it stands. Members can differ in their site and coverage, and their own records have the known errors."], "members": [{"member": "bare Rh(111)", "note": "1s of N in C2CoNO3, bonded to O and Co; its sort is unchecked against measurements", "r²SCAN": 400.14, "RPBE": 400.02, "PBEsol": 400.22}, {"member": "bare Ir(111)", "note": "1s of N in C2CoNO3, bonded to O and Co, and to Ir of the surface; its sort is unchecked against measurements", "r²SCAN": 400.24, "RPBE": 400.18, "PBEsol": 400.41}], "agreement": {"margin": 0.1, "all methods": {"on_each_member's_sign": {"agree": 2, "disagree": 0}, "on_each_pair's_order": {"agree": 0, "disagree": 0, "too_close_to_tell": 1}}, "RPBE against r²SCAN": {"on_each_member's_sign": {"agree": 2, "disagree": 0}, "on_each_pair's_order": {"agree": 0, "disagree": 0, "too_close_to_tell": 1}, "mean_difference": -0.09, "mean_absolute_difference_as_percent_of_the_mean_size": 0.0, "mean_absolute_difference_in_changes_between_members_as_percent_of_their_mean_size": 60.0}, "PBEsol against r²SCAN": {"on_each_member's_sign": {"agree": 2, "disagree": 0}, "on_each_pair's_order": {"agree": 0, "disagree": 0, "too_close_to_tell": 1}, "mean_difference": 0.125, "mean_absolute_difference_as_percent_of_the_mean_size": 0.0, "mean_absolute_difference_in_changes_between_members_as_percent_of_their_mean_size": 90.0}}}, {"quantity": "shift from free Co(CO)3(NO)'s N bonded to O and Co, in eV", "methods_and_checks": ["Plane-wave PAW DFT in VASP 6.6.1, as the difference of total energies with and without a core hole, corrected on a surface for the hole's periodic images. Each functional takes the same structure, which r²SCAN+rVV10 in our DFT code relaxed, mostly from a learned potential's proposal. Each element's binding energies are tied to one measured line, so the functionals' agreement on their size shows little, and it's their changes between members that test them. The runs have a frozen core, and on our test molecules r²SCAN's 2p shifts of Al, Si, P and S were on average 6 to 7% larger than all-electron PySCF's, by up to 0.6 eV, and some metals' were off by as large a share or more. A small shift whose initial- and final-state parts nearly cancel can be off by a larger one. A member with unlike atoms of an element gives the sort that its note names. Unless the quantity names an element, that atom can be of another element from one member to the next, as the one that binds comes first. Outside metals each face has its own zero, its vacuum level, so a change of binding energy between faces includes that of their potentials, and spectra wouldn't show it as it stands. Members can differ in their site and coverage, and their own records have the known errors."], "members": [{"member": "bare Rh(111)", "note": "1s of N in C2CoNO3, bonded to O and Co; counted from free Co(CO)3(NO)'s N bonded to O and Co; its sort is unchecked against measurements", "r²SCAN": -3.24, "RPBE": -3.24, "PBEsol": -3.06}, {"member": "bare Ir(111)", "note": "1s of N in C2CoNO3, bonded to O and Co, and to Ir of the surface; counted from free Co(CO)3(NO)'s N bonded to O and Co; its sort is unchecked against measurements", "r²SCAN": -2.71, "RPBE": -2.7, "PBEsol": -2.52}], "agreement": {"margin": 0.1, "all methods": {"on_each_member's_sign": {"agree": 2, "disagree": 0}, "on_each_pair's_order": {"agree": 1, "disagree": 0}}, "RPBE against r²SCAN": {"on_each_member's_sign": {"agree": 2, "disagree": 0}, "on_each_pair's_order": {"agree": 1, "disagree": 0}, "mean_difference": 0.005, "mean_absolute_difference_as_percent_of_the_mean_size": 0.2, "mean_absolute_difference_in_changes_between_members_as_percent_of_their_mean_size": 1.9}, "PBEsol against r²SCAN": {"on_each_member's_sign": {"agree": 2, "disagree": 0}, "on_each_pair's_order": {"agree": 1, "disagree": 0}, "mean_difference": 0.185, "mean_absolute_difference_as_percent_of_the_mean_size": 6.2, "mean_absolute_difference_in_changes_between_members_as_percent_of_their_mean_size": 1.9}}}, {"quantity": "shift from free Co(CO)3(NO)'s O bonded to C, in eV", "methods_and_checks": ["Plane-wave PAW DFT in VASP 6.6.1, as the difference of total energies with and without a core hole, corrected on a surface for the hole's periodic images. Each functional takes the same structure, which r²SCAN+rVV10 in our DFT code relaxed, mostly from a learned potential's proposal. Each element's binding energies are tied to one measured line, so the functionals' agreement on their size shows little, and it's their changes between members that test them. The runs have a frozen core, and on our test molecules r²SCAN's 2p shifts of Al, Si, P and S were on average 6 to 7% larger than all-electron PySCF's, by up to 0.6 eV, and some metals' were off by as large a share or more. A small shift whose initial- and final-state parts nearly cancel can be off by a larger one. A member with unlike atoms of an element gives the sort that its note names. Unless the quantity names an element, that atom can be of another element from one member to the next, as the one that binds comes first. Outside metals each face has its own zero, its vacuum level, so a change of binding energy between faces includes that of their potentials, and spectra wouldn't show it as it stands. Members can differ in their site and coverage, and their own records have the known errors."], "members": [{"member": "bare Rh(111)", "note": "1s of O in CO, bonded to C; counted from free Co(CO)3(NO)'s O bonded to C; its sort is unchecked against measurements", "r²SCAN": -4.63, "RPBE": -4.54, "PBEsol": -4.37}, {"member": "bare Ir(111)", "note": "1s of O in C2CoNO3, bonded to C; the mean of 1 at -3.57 and 1 at -2.35 in r²SCAN; counted from free Co(CO)3(NO)'s O bonded to C; its own record has a doubt; its sort is unchecked against measurements", "r²SCAN": -2.96, "RPBE": -2.97, "PBEsol": -2.83}], "agreement": {"margin": 0.1, "all methods": {"on_each_member's_sign": {"agree": 2, "disagree": 0}, "on_each_pair's_order": {"agree": 1, "disagree": 0}}, "RPBE against r²SCAN": {"on_each_member's_sign": {"agree": 2, "disagree": 0}, "on_each_pair's_order": {"agree": 1, "disagree": 0}, "mean_difference": 0.04, "mean_absolute_difference_as_percent_of_the_mean_size": 1.3, "mean_absolute_difference_in_changes_between_members_as_percent_of_their_mean_size": 6.0}, "PBEsol against r²SCAN": {"on_each_member's_sign": {"agree": 2, "disagree": 0}, "on_each_pair's_order": {"agree": 1, "disagree": 0}, "mean_difference": 0.195, "mean_absolute_difference_as_percent_of_the_mean_size": 5.1, "mean_absolute_difference_in_changes_between_members_as_percent_of_their_mean_size": 7.8}}}, {"quantity": "shift from the substrate's own line, of a surface atom that the species has changed, in eV", "methods_and_checks": ["Plane-wave PAW DFT in VASP 6.6.1, as the difference of total energies with and without a core hole, corrected on a surface for the hole's periodic images. Each functional takes the same structure, which r²SCAN+rVV10 in our DFT code relaxed, mostly from a learned potential's proposal. Each element's binding energies are tied to one measured line, so the functionals' agreement on their size shows little, and it's their changes between members that test them. The runs have a frozen core, and on our test molecules r²SCAN's 2p shifts of Al, Si, P and S were on average 6 to 7% larger than all-electron PySCF's, by up to 0.6 eV, and some metals' were off by as large a share or more. A small shift whose initial- and final-state parts nearly cancel can be off by a larger one. A member with unlike atoms of an element gives the sort that its note names. Unless the quantity names an element, that atom can be of another element from one member to the next, as the one that binds comes first. Outside metals each face has its own zero, its vacuum level, so a change of binding energy between faces includes that of their potentials, and spectra wouldn't show it as it stands. Members can differ in their site and coverage, and their own records have the known errors."], "members": [{"member": "bare Rh(111)", "note": "3d5/2 of surface Rh bonded to 9 Rh, and to C and Co of the species; its sort is unchecked against measurements", "r²SCAN": 0.17, "RPBE": 0.14, "PBEsol": 0.11}, {"member": "bare Ir(111)", "note": "4f7/2 of surface Ir bonded to 9 Ir, and to C of the species; its sort is unchecked against measurements", "r²SCAN": 0.34, "RPBE": 0.29, "PBEsol": 0.26}], "agreement": {"margin": 0.1, "all methods": {"on_each_member's_sign": {"agree": 2, "disagree": 0}, "on_each_pair's_order": {"agree": 1, "disagree": 0}}, "RPBE against r²SCAN": {"on_each_member's_sign": {"agree": 2, "disagree": 0}, "on_each_pair's_order": {"agree": 1, "disagree": 0}, "mean_difference": -0.04, "mean_absolute_difference_as_percent_of_the_mean_size": 15.7, "mean_absolute_difference_in_changes_between_members_as_percent_of_their_mean_size": 11.8}, "PBEsol against r²SCAN": {"on_each_member's_sign": {"agree": 2, "disagree": 0}, "on_each_pair's_order": {"agree": 1, "disagree": 0}, "mean_difference": -0.07, "mean_absolute_difference_as_percent_of_the_mean_size": 27.5, "mean_absolute_difference_in_changes_between_members_as_percent_of_their_mean_size": 11.8}}}]}